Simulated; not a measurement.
{"formula": "RbCrTe2", "space_group": "R3m", "property": "refractive index and optical absorption", "method": {"name": "r²SCAN+rVV10 by independent particles, moved to HSE06's gap, without excitons, local fields, phonons or spin–orbit coupling", "program": "dft", "known_error": "In our test on PbTe, whose gap spin–orbit coupling nearly closes, this method falsely made it a solar cell of 28% efficiency."}, "notes": ["In a magnet one shift for all transitions is crude, and those within an ion's own shell, which colour many such crystals, are missing.", "Spin–orbit coupling, which is left out, narrows the band gap by an estimated 0.29 eV, and may move the onsets by as much. A solar cell's efficiency could be far from this one.", "HSE06 can open a false gap in a magnetic chalcogenide, pnictide or intermetallic compound of V, Cr, Fe, Co or Ni that is really a metal, or make a real gap far too wide: in one of our tests three times the measured one.", "The onsets share the error of HSE06's gap. In our tests on 44 magnetic insulators of 3d metals, HSE06 missed the measured gap, mostly an edge of absorption, by 0.7 eV on average, and was usually too wide.", "Coordinates of k are in the reciprocal axes of the conventional cell.", "The remaining notes are on the crystal's structure and ground state.", "Without a U, the gap in r²SCAN+rVV10 of a compound with moments on an open d shell can be several times too narrow.", "With spin–orbit coupling a gap in r²SCAN+rVV10 is usually too narrow, so it needn't be nearer the real one than the gap without.", "r²SCAN+rVV10 can choose the wrong magnetic order, or give one to a crystal that really has none."], "caution": "Some of these results are doubtful; see the notes after them.", "structure": {"cell": {"a": 4.138, "c": 24.71}, "sites": [["Rb", "3a", 0, 0, 0], ["Cr", "3a", 0, 0, 0.1677], ["Te", "3a", 0, 0, 0.559], ["Te", "3a", 0, 0, 0.776]], "relaxed_in": "r²SCAN+rVV10", "starting_structure": "a calculated one from the Alexandria database"}, "values": {"refractive_index_at_long_wavelengths": 2.97, "electronic_permittivity": 8.81, "refractive_index_at_589_nm": 3.21, "refractive_index_at_589_nm_by_polarisation": {"across c": 3.34, "along c": 3.03}, "birefringence_at_long_wavelengths": 0.39, "birefringence_at_589_nm": 0.313, "abbe_number": null, "onset_of_direct_absorption_at_1_per_μm_eV": 1.5, "onset_above_band_gap_eV": 0.71, "onset_of_direct_absorption_at_10_per_μm_eV": 1.7, "direct_absorption_at_589_nm_per_μm": 31, "efficiency_of_an_ideal_solar_cell_0.5_μm_thick_by_direct_absorption_percent": 13.0}, "ground_state": {"method": "r²SCAN+rVV10", "program": "dft", "energy_above_hull_meV_per_atom": 0, "magnetic_order": "ferromagnetic", "kind_of_order_is_decided_in_this_method": false}, "notes_on_the_results": {"notes": ["Spin–orbit coupling takes much of r²SCAN+rVV10's gap, so this spectrum, which lacks it, may be far from the real one.", "Every transition is moved up by 0.39 eV, which makes the least direct gap 1.50 eV, as in HSE06. The band gap in HSE06 is 0.79 eV, and without phonons nothing is absorbed between the two.", "The transition across r²SCAN+rVV10's least direct gap, at a point near k = (0, 0.2, 0.8), is allowed: its Kane energy 2|p|²/m is 1.15 eV, as a mean over polarisations (1.7 across c and 0.00 along c).", "The polarisations' onsets lie close together: their spread, from where one reaches 1 per μm to where all do, is 0.06 eV.", "Up to 8 eV, the mean ε₂, smoothed by 0.1 eV, has peaks of 8.8 at 2.1 eV, 8.0 at 4.1 eV, 6.8 at 5.4 eV and 5.6 at 7.1 eV.", "Light of 589 nm lies above the direct gap, so the index there is the real part of a complex one, which we haven't tested and which can change fast with the wavelength. The mean index doesn't rise from 656 nm to 486, where it is 3.61 and 2.74, so it has no Abbe number.", "Sunlight (AM1.5G) offers 55.2 mA/cm² above the band gap of 0.79 eV, of which a film 500 nm thick on a mirror, with no reflection at its front, absorbs 28.8 by direct transitions. With only the radiative loss of a perfect absorber with that gap, a film's efficiency would be 13.0%. With so indirect a gap a real film also absorbs with a phonon's help, as silicon does, and could be far more efficient.", "The remaining notes are on the crystal's structure and ground state.", "The magnetic order is undecided, since the lowest states are too close to rank with confidence.", "The gap depends on the order: in r²SCAN+rVV10 and on the same k-points, another state, with opposed spins and no net moment, has a gap that is 0.15 eV wider."]}, "run_times": {"this_property": ["HSE06 single point with band energies, 2 runs (4 atoms, 50 k-points, bands at 3 k-points, spin-polarised): 25 to 34 s each on 16 vCPUs.", "PBEsol+U single point, 6 runs (4 atoms, 25 k-points, spin-polarised): 4 to 9 s each on 4 vCPUs (Intel Xeon), summing to 36 s.", "PBEsol+U search for the lowest filling of the orbitals (4 atoms, 25 k-points, spin-polarised, light settings): 39 s on 4 vCPUs (Intel Xeon).", "r²SCAN+rVV10 single point with independent-particle optics (4 atoms, 392 k-points, 57 bands, k·p interpolation between the k-points, spin-polarised): 60 s on 4 vCPUs (Intel Xeon).", "r²SCAN+rVV10 single point with independent-particle optics (4 atoms, 392 k-points, 1 k-point for the optics, 13 empty bands, spin-polarised): 65 s on 4 vCPUs (Intel Xeon).", "Together these used 29 vCPU-minutes."]}}